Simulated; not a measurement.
{"formula": "NpMn2Ge2", "space_group": "I4/mmm", "property": "magnetic ground state among collinear orders", "method": {"name": "r²SCAN", "program": "dft", "known_error": "On compounds of Ce, Yb and the actinides in our tests, it told rightly whether a magnet has a net moment or is an antiferromagnet in 29 of 41, and gave moments to 30 of 43 that have no magnetic order."}, "notes": ["The moments are spins alone, and a site's is that within a sphere whose radius is about 0.4 of its atom's shortest bond.", "The values with spin–orbit coupling rest on a further run, with no atom moved and the spins started along c. All the others leave it out. A small change in an actinide's spin doesn't show that the coupling matters little.", "A partly filled 5f shell has several states in r²SCAN, and a calculation can end in one that is up to 0.1 eV per atom above the lowest, with another gap and another ranking of the magnetic orders. In our tests, r²SCAN's volumes for metals with moments on uranium, plutonium or americium ran from 6% too small to 15% too large.", "The moments on neptunium are the spins alone, without the orbital moment, which opposes the spin and is usually as large or larger. The real moments on neptunium, and their order, may be quite different, and in many such metals they vanish.", "The fillings of the 5f orbitals in these states weren't compared, so some of the difference between them may not be a coupling of the spins.", "Plain r²SCAN's moments in the antiferromagnetic metals that we tested were about right where the measured ones are large, but 1 to 2 μB too high where those are about 2 μB or less. Plain r²SCAN also gives moments, small or large, to many metals that have no magnetic order.", "DFT can miss strong correlation in the 5f bands of neptunium, so the real states at the Fermi level may be quite different.", "r²SCAN's large moments on Mn made several metals' volumes over 5% too large in our tests."], "caution": "Some of these results are doubtful; see the notes after them.", "values": {"magnetic_order": "antiferromagnetic", "kind_of_order_is_decided_in_this_method": true, "net_moment_μB_per_formula_unit": 0.0, "site_moments_μB": {"Np": [3.83, -3.83], "Mn": [3.6, -3.6]}, "with_spin_orbit": {"sizes_of_spin_moments_μB": {"Np": 3.66, "Mn": 3.6}}, "without_it_on_the_same_k_points": {"sizes_of_spin_moments_μB": {"Np": 3.83, "Mn": 3.6}}, "list_of_orders_from_another_structure_or_filling": [{"order": "the ground state's order (spins opposed in half of the Mn–Mn pairs at 2.92 Å, 3/4 of the Mn–Np pairs at 3.40 Å and half of the Mn–Mn pairs at 5.41 Å)", "energy_meV_per_magnetic_atom": -232}, {"order": "spins opposed in all of the Mn–Mn pairs at 2.92 Å, half of the Mn–Np pairs at 3.40 Å and none of the Mn–Mn pairs at 5.41 Å", "energy_meV_per_magnetic_atom": -169}, {"order": "Mn opposed to Np (spins opposed in none of the Mn–Mn pairs at 2.92 Å, all of the Mn–Np pairs at 3.40 Å and none of the Mn–Mn pairs at 5.41 Å)", "energy_meV_per_magnetic_atom": -93}, {"order": "parallel spins", "energy_meV_per_magnetic_atom": 0}]}, "structure": {"cell": {"a": 4.13, "c": 10.828}, "sites": [["Np", "2a", 0, 0, 0], ["Mn", "4d", 0, 0.5, 0.25], ["Ge", "4e", 0, 0, 0.3854]], "relaxed_in": "r²SCAN", "starting_structure": "a calculated one from the Materials Project"}, "ground_state": {"method": "r²SCAN", "program": "dft", "energy_above_hull_meV_per_atom": 0}, "notes_on_the_results": {"notes": ["By their coarse meshes of k-points, the list's energies can be several meV off.", "The runs in the list of orders had another structure, spin state or filling of the orbitals than the ground state, so their energies don't measure the coupling of its spins.", "Spins are opposed in half of the Mn–Mn pairs at 2.92 Å and in 3/4 of the Mn–Np pairs at 3.40 Å. The spins form alternating (101) layers, 1.0 to 1.9 Å apart.", "This is the lowest state found from 16 collinear starts. The list's distances and energies, per Np or Mn atom, are from rougher runs with fewer k-points, on one structure close to the final one. With the two compared states relaxed and with the full k-points, this state lies 102 meV per Np or Mn atom below parallel spins. The list leaves out further states, from −92 up.", "Parallel spins gain 57 meV per Np or Mn atom by a distortion that changes the crystal's symmetry, to which an opposed order led, and the comparison allows for that. Much of that gain may come from another filling of the f orbitals, and not from the atoms' moves.", "In its magnetic order, a distortion strains the crystal by up to 1.6% and shifts atoms by up to 0.04 Å, which is averaged out in the structure that is given."]}}